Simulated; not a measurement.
{"formula": "As2S3", "space_group": "P2_1/c", "property": "an error bar on a formation energy", "method": {"name": "BEEF-vdW's ensemble, starting from the crystal as relaxed in r²SCAN+rVV10", "program": "VASP 6.6.1", "settings": {"compare": "elements"}, "run_in": "BEEF-vdW", "as_run": ["Energies in BEEF-vdW, by VASP. Each spread is one standard deviation over its ensemble of functionals, with the structures and densities held.", "The crystal was relaxed again in BEEF-vdW, and its volume grew by 22.5%."], "by_quantity": ["formation energy: BEEF-vdW, with its ensemble's spread"], "in_general": "The crystal, its elements and competing phases are relaxed in BEEF-vdW, a trained functional with an ensemble of variants (Wellendorff et al., 2012). Of our 124 nonmagnetic compounds, 65% had a measured enthalpy within one spread. BEEF-vdW's formation enthalpies were 0.18 eV per atom too shallow for insulators, 0.12 for carbides, nitrides and borides, and about right for intermetallics. The spread misses errors that all variants share, as in NiO. VASP gives the energies, their parts, forces and stresses, and ASE makes the ensemble's members from the parts. Our own scripts step the structures to their minima, take differences between phases, and work out the members' spread and shares."}, "notes": ["Energies in BEEF-vdW, by VASP. Each spread is one standard deviation over its ensemble of functionals, with the structures and densities held.", "It wasn't set against any competing phase."], "values": {"formation_energy_in_BEEF-vdW_in_eV_per_atom": "-0.153 (relaxed again to a b axis 12% longer than its ground state's)", "spread_of_the_formation_energy_over_BEEF-vdW's_ensemble_in_eV_per_atom": "0.023 (relaxed again to a b axis 12% longer than its ground state's)"}, "structure": {"cell": {"a": 4.28, "b": 9.634, "c": 12.196, "beta": 110.06}, "sites": [["As", "4e", 0.0988, 0.3074, 0.2342], ["As", "4e", 0.3759, 0.179, 0.0129], ["S", "4e", 0.0572, 0.706, 0.1224], ["S", "4e", 0.1669, 0.1027, 0.1516], ["S", "4e", 0.3868, 0.6222, 0.9006]], "relaxed_in": "r²SCAN+rVV10", "starting_structure": "a measured one from the Crystallography Open Database"}, "notes_on_the_results": {"notes": ["The crystal was relaxed again in BEEF-vdW, and its volume grew by 22.5%.", "Formation energy: −0.153 eV per atom, with a spread of 0.023, from grey As (space group R-3m) and orthorhombic S₈ (space group Fddd).", "In BEEF-vdW the crystal relaxed again to a b axis 12% longer than its ground state's. So a difference from a value for the ground state's structure may be partly the structure's."], "on_the_method": {"uncertainty_of_the_calculation": {"formation energy": "0.02 eV per atom"}}}, "run_times": {"this_calculation": ["VASP, BEEF-vdW single point (20 atoms, 12 k-points, light settings): 42 s on 32 vCPUs (AMD EPYC).", "The learned potential PET-OMat, finite-difference Hessian to precondition DFT's relaxation, 3 runs (20 atoms): 10 to 11 s each on 4 vCPUs (AMD EPYC), summing to 32 s.", "VASP, BEEF-vdW relaxation, 3 runs (20 atoms): from 2.6 min (8 k-points, 3 steps) to 16 min (12 k-points, 10 steps) on 32 vCPUs, summing to 28 min.", "VASP, BEEF-vdW single point with its error ensemble, 2 runs: 2.4 min (20 atoms, 40 k-points) and 2.8 min (32 atoms, 32 k-points) on 32 vCPUs (AMD EPYC).", "VASP, BEEF-vdW single point with its error ensemble (2 atoms, 320 k-points): 17 s on 16 vCPUs (AMD EPYC).", "Together these used 18 vCPU-hours."]}}